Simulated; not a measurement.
{"formula": "CaGa4", "space_group": "C2/m", "property": "electric field gradients and quadrupole couplings", "method": {"name": "r²SCAN", "program": "dft", "known_error": "In our tests on 74 crystals, 83 quadrupole couplings of various elements lay typically 10% from the measured ones, and within 25% four times in five, though small ones can be far off."}, "notes": ["The gradients are for atoms at rest. Vzz is the tensor's principal value of largest size. A coupling is the size of eQVzz/h, for the isotope's tabulated quadrupole moment Q (Stone, IAEA, INDC(NDS)-0833, 2021). A site's number counts its element's sites in the structure's order."], "caution": "Some of these results are doubtful; see the notes after them.", "values": {"sites": {"Ca": {"Vzz_1e21_V_per_m2": 0.73, "asymmetry": 0.23, "isotope": "43Ca", "quadrupole_coupling_size_MHz": 0.72, "highest_NQR_line_MHz": 0.154}, "Ga1": {"Vzz_1e21_V_per_m2": -5.3, "asymmetry": 0.3, "Vzz_axis": "at 51° to its shortest bond (to Ga)", "isotope": "69Ga", "quadrupole_coupling_size_MHz": 21.9, "highest_NQR_line_MHz": 11.1}, "Ga2": {"Vzz_1e21_V_per_m2": -2.42, "asymmetry": 0.37, "Vzz_axis": "towards a neighbouring Ga", "isotope": "69Ga", "quadrupole_coupling_size_MHz": 10.0, "highest_NQR_line_MHz": 5.13}}}, "structure": {"cell": {"a": 6.147, "b": 6.092, "c": 6.07, "beta": 119.13}, "sites": [["Ca", "2a", 0, 0, 0], ["Ga", "4h", 0, 0.2313, 0.5], ["Ga", "4i", 0.4049, 0, 0.7689]], "relaxed_in": "r²SCAN", "starting_structure": "a calculated one from the Materials Project"}, "ground_state": {"method": "r²SCAN", "program": "dft", "energy_above_hull_meV_per_atom": 0, "magnetic_order": "none"}, "notes_on_the_results": {"notes": ["By Löwdin's projections, Ga1's p orbital along the axis of Vzz holds 0.80 electrons, and the two across it 0.64 each on average; Ga2's p orbital along the axis of Vzz holds 0.78 electrons, and the two across it 0.77 each on average. These counts move charge from anions to cations, so they compare only between sites with like neighbours, and to about 0.03 electron. So small an imbalance says little about the gradient.", "At Ca, a coarser mesh of k-points may change the gradient by up to a quarter, or by 0.04 × 10²¹ V/m² where it is small."]}, "run_times": {"this_property": ["r²SCAN single point with electric field gradients, 2 runs (5 atoms): 7 s (1,944 k-points) and 12 s (4,000 k-points) on 16 vCPUs (AMD EPYC).", "r²SCAN single point (5 atoms, 864 k-points): 24 s on 4 vCPUs (Intel Xeon).", "Together these used 6.7 vCPU-minutes."]}}